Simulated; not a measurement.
{"formula": "Hf4Ni3Rh", "space_group": "Pmm2", "property": "Bader charges", "method": {"name": "r²SCAN, with Bader's analysis of the density", "program": "our DFT code", "known_error": "In our tests on over 100 crystals, our DFT code's and VASP's mean charges of an element differed by 0.01 e in the median, and by about 0.3 e at most, in perchlorates, where our DFT code's match a calculation with all the electrons."}, "notes": ["Sites are numbered by element in the order of the structure's list, and are given only where an element's atoms differ by 0.05 e or more.", "A Bader charge is not an oxidation state: in a salt it's usually smaller, and in an alloy it also counts how the atoms share the space.", "Our own script averages the atoms' charges, and gives any maximum of the density on a bond between two like atoms of a non-metal or metalloid to those atoms.", "Electrons between the atoms, as in an electride, count as an atom's unless the density has a maximum there.", "The values leave out spin–orbit coupling."], "values": {"mean_charges_e": {"Hf": 1.52, "Ni": -1.43, "Rh": -1.79}, "charges_of_unlike_sites_e": {"Hf1": 1.56, "Hf2": 1.52, "Hf3": 1.49, "Hf4": 1.52, "Ni1": -1.45, "Ni2": -1.48, "Ni3": -1.36}, "mean_basin_volumes_Å3": {"Hf": 14.2, "Ni": 17.8, "Rh": 21.6}}, "structure": {"cell": {"a": 3.244, "b": 4.129, "c": 9.837}, "sites": [["Hf", "1a", 0, 0, 0], ["Hf", "1b", 0, 0.5, 0.288], ["Hf", "1c", 0.5, 0, 0.5033], ["Hf", "1d", 0.5, 0.5, 0.7784], ["Ni", "1a", 0, 0, 0.723], ["Ni", "1b", 0, 0.5, 0.5598], ["Ni", "1c", 0.5, 0, 0.2357], ["Rh", "1d", 0.5, 0.5, 0.0549]], "relaxed_in": "r²SCAN", "starting_structure": "a calculated one from the Alexandria database"}, "ground_state": {"method": "r²SCAN", "program": "our DFT code", "energy_above_hull_meV_per_atom": 21, "magnetic_order": "none"}, "run_times": {"this_property": ["Our DFT code, r²SCAN single point with Bader charges (8 atoms, 672 k-points): 1.9 min on 4 vCPUs (AMD EPYC)."]}}